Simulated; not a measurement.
{"material": "amorphous SiO₂/largely crystalline HfO₂ with an oxide layer of 50% P and 50% V, at 10.9×10¹⁴ cations/cm²", "family": "thinner and thicker dipole layers between amorphous silica and largely crystalline hafnia", "design": {"dopant": "P", "codopant": "V", "share": 50, "cations": 12}, "added_cations_1e14_per_cm2": {"P": 5.44, "V": 5.44}, "method": "Learned potentials made this structure. NEP89 quenched the two films, and PET-MAD relaxed them, and then, with every mass set to 25 u, melted the middle of the stack at 5000 K, held it at 3200 K for 4.5 ps, cooled it to 1400 K in 9 ps and then to 100 K, and relaxed it. r²SCAN at 500 eV (PAW, Γ point, dipole correction) then relaxed it for up to 12 steps, towards 0.12 eV/Å. Atoms tagged 0 stayed where the potentials put them, and those tagged 2 moved as one body. The undoped stacks' and crystalline oxides' values were calculated beforehand in the DFT code, with the same PAW files. A threshold shift is the vacuum step of a blank, which is the same stack with a layer of HfO₂, less this stack's. In trials with P alone, at eight cations a cell, no chain of bonds joined the silica to the hafnia in 3 of 16 cells. The shift of such a cell is that of two separate faces with the oxide between them, and not of a bonded gate stack. The blank's layer has as many cations as this one. What HSE06 adds to the blank is taken from a blank with eight. No cell was tested for whether bonds still join the silica to the hafnia.", "check_against_measurements": "At this dose the method failed its check. With La, Al and Y, mean shifts from the blank were 0.37 V off, where predicting no shift gives 0.29, though the three came out in the measured order. From the stack with no layer, which wasn't the check's zero, they were 0.20 V off. The measured values were interpolated or scaled from other doses, and the other elements and quantities are unchecked at this one. No measured shift was compared for P. No measured shift was compared for V.", "limits": "There is no silicon channel, gate metal or fixed charge, and the layer was put at the interface by hand. The potentials have no explicit long-range electrostatics. PET-MAD's energies favour large dipoles more than r²SCAN's do, so it probably exaggerates differences between layers. The slab's free faces can set its gap. The melt's height is fixed by an assumed volume for each oxide, which the added thickness mostly repeats.", "note": "This is one small glass. Its step scatters from glass to glass by 0.6 to 1.2 V, depending on the layer, so only the mean of many is a prediction. A state's shares are as the DFT code divides it among the atoms, and another division would give other shares.", "zero_of_the_shifts": "The blank only adds HfO₂ to HfO₂, which should shift nothing, yet its vacuum step lies 0.41 ± 0.05 V from that of the stack with no layer, for an unknown cause. So the zero of these shifts is unsure by about that much, and those from the blank were mostly more negative than the measured ones.", "left_out_of_the_mean_because": "the gap was under 0.2 eV", "r2SCAN": {"vacuum_step_hafnia_less_silica_eV": -1.689, "slab_gap_eV": 0.022, "highest_filled_state_shares": {"O": 0.21, "Si": 0.01, "Hf": 0.01, "P": 0.01, "V": 0.77}, "lowest_empty_state_shares": {"O": 0.21, "Si": 0.01, "Hf": 0.01, "P": 0.0, "V": 0.77}, "threshold_shift_V": 0.336, "largest_force_left_eV_per_angstrom": 0.046, "dopants": {"P": {"effective_coordination_number": 3.91, "oxygen_bond_angstrom": 1.539, "share_of_its_oxygens_on_Si": 0.17, "share_of_its_oxygens_on_Hf": 0.57}, "V": {"effective_coordination_number": 4.12, "oxygen_bond_angstrom": 1.754, "share_of_its_oxygens_on_Si": 0.33, "share_of_its_oxygens_on_Hf": 0.29}}, "Si_O_Si_bridges": 40, "oxygens_on_one_Si": 16, "O_O_bonds": 1}, "structure_from_the_learned_potentials": {"cell_angstrom": [10.5, 10.5, 32.0], "elements": "O O O O Si Si O Si Si Si Si O O Si O O O O Si O O O Si O O O Si Si O Si Si Si Si O O O O Si O O O Si O Si O O O O Si O O O O O O Si Si O Si O O O O O Si O O O O Si O O Hf O O O O O O O O O O O O O O Hf O Hf O Hf O O Hf O O O O O Hf Hf O Hf O O O O O Hf O Hf Hf Hf O Hf O Hf O Hf O O O O O O Hf Hf Hf O Hf O O O Hf Hf Hf O O O O Hf Hf O P O O O O O O O O O O O V O O O O O V V P O O O P O O O P O O O V O O O O V P O V P", "tags": "111001101011111101001001001001000101011101111011100000110100111010100101112111121122211222112212121121212222222112221212121211122212112121121112111111111111111111111111111111111111111111", "positions_angstrom": [[1.453, 3.731, 10.812], [0.073, 9.378, 12.308], [2.796, 2.468, 15.379], [1.158, 9.436, 7.316], [10.282, 9.322, 8.122], [7.5, 6.819, 11.858], [6.012, 1.813, 12.366], [3.871, 9.848, 6.63], [3.265, 2.363, 13.855], [7.702, 5.45, 6.582], [4.37, 0.059, 9.377], [0.875, 7.614, 14.438], [1.201, 6.442, 10.589], [9.047, 1.554, 17.529], [6.074, 9.826, 12.379], [1.959, 2.646, 12.976], [6.388, 6.367, 6.383], [7.325, 5.386, 15.642], [8.786, 3.986, 8.975], [4.925, 8.612, 6.46], [10.187, 4.71, 9.226], [4.45, 1.598, 8.952], [5.206, 7.167, 7.143], [0.491, 1.297, 11.167], [5.641, 7.363, 8.708], [8.546, 9.056, 5.542], [8.207, 6.37, 14.732], [4.771, 2.083, 7.438], [7.656, 3.997, 5.847], [1.125, 4.977, 9.848], [1.164, 9.407, 5.704], [3.706, 4.853, 8.039], [9.131, 0.048, 5.945], [4.824, 4.928, 9.232], [3.899, 6.18, 7.103], [8.121, 3.467, 10.354], [9.299, 10.493, 7.575], [8.471, 4.112, 11.798], [8.607, 0.233, 11.514], [7.339, 6.915, 13.464], [9.624, 7.906, 7.662], [10.144, 10.424, 11.1], [3.784, 6.814, 10.715], [0.767, 2.735, 11.882], [5.804, 9.757, 9.235], [0.422, 7.996, 5.296], [4.032, 0.19, 10.978], [6.204, 6.241, 11.111], [5.142, 6.368, 9.92], [3.931, 3.467, 7.207], [6.352, 2.299, 7.306], [4.395, 0.877, 6.395], [0.125, 0.099, 5.239], [2.744, 9.601, 5.446], [1.503, 10.211, 14.493], [4.952, 0.504, 12.285], [9.46, 7.758, 6.026], [6.823, 0.056, 9.915], [7.792, 2.586, 6.653], [8.871, 6.288, 5.806], [8.66, 5.709, 11.597], [9.871, 3.498, 12.318], [7.833, 8.266, 11.216], [8.246, 1.367, 5.663], [7.312, 9.79, 11.296], [8.867, 2.793, 7.864], [3.919, 0.896, 13.47], [2.251, 5.004, 8.737], [7.91, 5.144, 8.187], [2.436, 6.813, 11.585], [3.472, 9.816, 8.218], [10.409, 9.607, 9.726], [0.925, 0.883, 22.941], [6.633, 8.757, 16.563], [1.498, 9.523, 26.758], [6.102, 6.022, 23.175], [2.51, 8.294, 12.336], [2.154, 9.683, 18.218], [6.32, 4.908, 18.516], [6.74, 6.025, 26.761], [1.411, 4.511, 20.541], [3.274, 7.129, 22.627], [1.812, 7.773, 24.942], [9.556, 9.528, 26.709], [9.552, 6.032, 26.716], [9.055, 0.9, 21.336], [8.024, 2.75, 23.09], [5.593, 0.775, 26.33], [4.343, 4.282, 24.748], [8.185, 6.028, 25.239], [0.39, 9.462, 22.411], [2.025, 8.294, 21.687], [4.342, 0.775, 24.743], [7.068, 4.277, 24.946], [9.46, 4.058, 22.617], [7.067, 0.776, 24.945], [5.633, 2.022, 22.974], [4.298, 6.035, 26.706], [8.782, 5.959, 23.053], [0.592, 6.979, 21.844], [5.596, 4.277, 26.333], [5.174, 7.658, 22.77], [7.066, 7.777, 24.948], [4.3, 0.598, 22.386], [1.816, 0.775, 24.941], [9.595, 0.776, 24.755], [9.554, 2.526, 26.71], [6.741, 9.527, 26.761], [1.813, 4.279, 24.936], [2.93, 9.524, 25.225], [4.299, 9.528, 26.698], [7.282, 0.71, 22.451], [6.644, 3.916, 16.706], [0.35, 0.775, 26.336], [9.594, 4.279, 24.756], [5.592, 7.776, 26.334], [5.35, 7.24, 20.657], [0.351, 4.276, 26.337], [8.188, 0.184, 17.415], [0.348, 7.774, 26.34], [3.676, 1.484, 20.605], [1.497, 6.021, 26.76], [6.097, 0.653, 20.874], [1.497, 2.528, 26.752], [3.774, 9.35, 20.646], [3.897, 4.343, 22.251], [1.448, 5.747, 19.02], [2.933, 6.026, 25.228], [8.183, 9.527, 25.237], [4.3, 2.527, 26.697], [5.687, 4.091, 22.883], [6.741, 2.526, 26.757], [4.607, 3.94, 16.633], [2.758, 9.834, 23.051], [8.185, 2.526, 25.236], [2.778, 3.26, 21.133], [2.932, 2.528, 25.223], [9.472, 3.294, 20.702], [5.661, 9.64, 22.893], [9.595, 7.773, 24.755], [8.244, 9.508, 23.138], [9.486, 7.872, 22.592], [4.93, 0.84, 19.177], [4.342, 7.775, 24.745], [9.908, 1.847, 20.482], [8.667, 7.902, 20.692], [2.737, 2.008, 22.939], [5.936, 2.559, 18.832], [0.888, 1.576, 20.886], [7.109, 3.934, 12.772], [5.853, 9.358, 19.034], [10.315, 1.575, 16.503], [10.178, 1.515, 13.829], [2.754, 7.147, 19.851], [8.524, 8.055, 18.215], [8.715, 7.633, 15.597], [4.309, 8.03, 19.648], [2.013, 4.336, 17.747], [1.325, 7.321, 17.573], [4.853, 10.459, 17.19], [4.149, 4.119, 19.662], [1.465, 5.092, 15.343], [8.556, 9.063, 16.621], [1.288, 8.926, 13.421], [5.667, 3.961, 19.533], [2.113, 5.8, 12.844], [9.952, 6.237, 19.245], [9.568, 5.624, 14.168], [6.059, 2.969, 13.418], [8.189, 2.865, 17.276], [9.778, 1.508, 18.996], [4.548, 3.442, 13.456], [5.504, 9.115, 17.51], [4.538, 7.903, 17.756], [0.288, 2.74, 23.128], [6.484, 2.693, 14.832], [10.396, 0.56, 15.073], [3.397, 1.976, 18.029], [6.34, 4.018, 20.909], [10.47, 9.324, 16.925], [0.168, 8.648, 19.359], [3.128, 3.212, 16.992], [1.034, 8.78, 17.92], [9.0, 10.082, 15.05], [0.842, 5.85, 14.134], [9.394, 7.657, 19.389]]}, "structure_after_r2SCAN": {"cell_angstrom": [10.5, 10.5, 32.0], "elements": "O O O O Si Si O Si Si Si Si O O Si O O O O Si O O O Si O O O Si Si O Si Si Si Si O O O O Si O O O Si O Si O O O O Si O O O O O O Si Si O Si O O O O O Si O O O O Si O O Hf O O O O O O O O O O O O O O Hf O Hf O Hf O O Hf O O O O O Hf Hf O Hf O O O O O Hf O Hf Hf Hf O Hf O Hf O Hf O O O O O O Hf Hf Hf O Hf O O O Hf Hf Hf O O O O Hf Hf O P O O O O O O O O O O O V O O O O O V V P O O O P O O O P O O O V O O O O V P O V P", "tags": "111001101011111101001001001001000101011101111011100000110100111010100101112111121122211222112212121121212222222112221212121211122212112121121112111111111111111111111111111111111111111111", "positions_angstrom": [[1.507, 3.557, 10.764], [0.12, 9.206, 12.31], [3.017, 2.364, 15.371], [1.158, 9.436, 7.316], [10.282, 9.322, 8.122], [7.608, 6.737, 11.828], [6.16, 1.677, 12.345], [3.871, 9.848, 6.63], [3.404, 2.25, 13.826], [7.702, 5.45, 6.582], [4.414, 0.049, 9.35], [1.186, 7.483, 14.494], [1.249, 6.277, 10.712], [9.431, 1.403, 17.498], [6.164, 9.689, 12.31], [2.095, 2.56, 12.956], [6.388, 6.367, 6.383], [7.664, 5.229, 15.55], [8.786, 3.986, 8.975], [4.925, 8.612, 6.46], [10.21, 4.655, 9.252], [4.45, 1.598, 8.952], [5.206, 7.167, 7.143], [0.619, 1.134, 11.184], [5.641, 7.363, 8.708], [8.546, 9.056, 5.542], [8.512, 6.274, 14.657], [4.771, 2.083, 7.438], [7.656, 3.997, 5.847], [1.161, 4.864, 9.892], [1.164, 9.407, 5.704], [3.706, 4.853, 8.039], [9.131, 0.048, 5.945], [4.875, 4.906, 9.186], [3.899, 6.18, 7.103], [8.11, 3.409, 10.317], [9.299, 10.493, 7.575], [8.545, 4.015, 11.754], [8.683, 0.137, 11.49], [7.564, 6.846, 13.442], [9.624, 7.906, 7.662], [10.233, 10.282, 11.145], [3.831, 6.744, 10.662], [0.847, 2.58, 11.898], [5.867, 9.793, 9.114], [0.422, 7.996, 5.296], [4.145, 0.122, 10.952], [6.264, 6.203, 11.107], [5.201, 6.329, 9.912], [3.931, 3.467, 7.207], [6.352, 2.299, 7.306], [4.395, 0.877, 6.395], [0.125, 0.099, 5.239], [2.744, 9.601, 5.446], [1.692, 10.18, 14.428], [5.073, 0.392, 12.259], [9.46, 7.758, 6.026], [6.911, -0.023, 9.86], [7.792, 2.586, 6.653], [8.871, 6.288, 5.806], [8.725, 5.606, 11.525], [9.934, 3.372, 12.221], [7.926, 8.164, 11.131], [8.246, 1.367, 5.663], [7.409, 9.684, 11.237], [8.867, 2.793, 7.864], [4.054, 0.784, 13.446], [2.251, 5.004, 8.737], [7.91, 5.144, 8.187], [2.543, 6.699, 11.616], [3.472, 9.816, 8.218], [10.444, 9.535, 9.718], [1.414, 0.762, 22.922], [7.0, 8.609, 16.565], [2.019, 9.44, 26.738], [6.538, 5.93, 23.158], [2.583, 8.212, 12.26], [2.531, 9.479, 18.332], [6.72, 4.742, 18.438], [7.262, 5.942, 26.74], [1.85, 4.373, 20.634], [3.715, 6.901, 22.732], [2.334, 7.69, 24.921], [10.077, 9.445, 26.688], [10.073, 5.949, 26.695], [9.429, 0.784, 21.206], [8.536, 2.691, 23.066], [6.114, 0.692, 26.309], [4.864, 4.2, 24.728], [8.706, 5.946, 25.218], [0.88, 9.332, 22.385], [2.509, 8.087, 21.739], [4.864, 0.693, 24.722], [7.59, 4.194, 24.925], [10.015, 3.985, 22.585], [7.589, 0.694, 24.924], [6.124, 1.898, 22.917], [4.82, 5.952, 26.686], [9.23, 5.852, 23.083], [1.031, 6.8, 21.913], [6.118, 4.194, 26.312], [5.602, 7.539, 22.706], [7.588, 7.694, 24.927], [4.775, 0.44, 22.341], [2.337, 0.692, 24.92], [10.116, 0.694, 24.734], [10.076, 2.444, 26.689], [7.263, 9.444, 26.74], [2.334, 4.196, 24.915], [3.452, 9.442, 25.204], [4.821, 9.445, 26.677], [7.737, 0.594, 22.397], [6.998, 3.768, 16.613], [0.871, 0.692, 26.315], [10.115, 4.196, 24.735], [6.114, 7.693, 26.313], [5.777, 6.966, 20.637], [0.872, 4.193, 26.316], [8.632, -0.003, 17.519], [0.869, 7.691, 26.319], [4.081, 1.295, 20.562], [2.018, 5.939, 26.739], [6.509, 0.488, 20.846], [2.019, 2.446, 26.732], [4.243, 9.108, 20.809], [4.411, 4.159, 22.234], [1.849, 5.601, 19.076], [3.454, 5.944, 25.207], [8.704, 9.444, 25.216], [4.821, 2.445, 26.676], [6.213, 3.978, 22.833], [7.263, 2.444, 26.736], [4.942, 3.787, 16.602], [3.246, 9.698, 23.081], [8.706, 2.444, 25.215], [3.263, 3.124, 21.108], [3.453, 2.445, 25.202], [9.925, 3.186, 20.706], [6.161, 9.516, 22.894], [10.116, 7.691, 24.734], [8.756, 9.439, 23.127], [9.946, 7.763, 22.575], [5.332, 0.68, 19.138], [4.863, 7.692, 24.724], [10.336, 1.743, 20.431], [9.057, 7.688, 20.73], [3.223, 1.867, 22.896], [6.351, 2.389, 18.83], [1.295, 1.431, 20.868], [7.199, 3.842, 12.739], [6.187, 9.169, 19.038], [10.662, 1.451, 16.435], [10.319, 1.468, 13.712], [3.127, 6.98, 19.936], [8.851, 7.778, 18.243], [9.058, 7.481, 15.58], [4.761, 7.832, 19.656], [2.408, 4.165, 17.814], [1.729, 7.131, 17.635], [5.213, 10.274, 17.19], [4.591, 3.961, 19.645], [1.647, 4.943, 15.42], [8.97, 8.883, 16.657], [1.416, 8.822, 13.426], [6.108, 3.808, 19.486], [2.418, 5.666, 12.876], [10.343, 6.021, 19.31], [9.839, 5.552, 14.029], [6.2, 2.838, 13.388], [8.5, 2.663, 17.181], [10.244, 1.516, 18.924], [4.7, 3.311, 13.436], [5.864, 8.923, 17.494], [4.912, 7.707, 17.741], [0.778, 2.612, 23.142], [6.677, 2.545, 14.781], [10.62, 0.504, 14.955], [3.803, 1.811, 17.982], [6.81, 3.911, 20.846], [10.876, 9.117, 16.954], [0.506, 8.441, 19.379], [3.47, 3.06, 16.974], [1.412, 8.592, 17.973], [9.291, 9.968, 15.058], [1.132, 5.74, 14.173], [9.752, 7.437, 19.401]]}, "run_times": ["melt and quench of 2 cells with the learned potential PET-MAD, 64 runs (186 atoms): 2,482 to 6,458 s each on 4 vCPUs (AMD EPYC, Intel Xeon).", "r²SCAN relaxation, 127 runs (186 atoms): 178 to 1,046 s each on 16 vCPUs (AMD EPYC, Intel Xeon).", "HSE06 single point, 4 runs (186 atoms): 775 to 1,343 s each on 16 vCPUs (AMD EPYC, Intel Xeon)."]}